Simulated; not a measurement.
{"formula": "La2Cu2GeSi", "space_group": "P-6m2", "property": "Bader charges", "method": {"name": "r²SCAN, with Bader's analysis of the density", "program": "our DFT code", "known_error": "In our tests on over 100 crystals, our DFT code's and VASP's mean charges of an element differed by 0.01 e in the median, and by about 0.3 e at most, in perchlorates, where our DFT code's match a calculation with all the electrons."}, "notes": ["Sites are numbered by element in the order of the structure's list, and are given only where an element's atoms differ by 0.05 e or more.", "A Bader charge is not an oxidation state: in a salt it's usually smaller, and in an alloy it also counts how the atoms share the space.", "Our own script averages the atoms' charges, and gives any maximum of the density on a bond between two like atoms of a non-metal or metalloid to those atoms.", "Electrons between the atoms, as in an electride, count as an atom's unless the density has a maximum there."], "structure": {"cell": {"a": 4.265, "c": 8.297}, "sites": [["La", "2g", 0, 0, 0.2489], ["Cu", "1c", "1/3", "2/3", 0], ["Cu", "1f", "2/3", "1/3", 0.5], ["Ge", "1d", "1/3", "2/3", 0.5], ["Si", "1e", "2/3", "1/3", 0]], "relaxed_in": "r²SCAN", "starting_structure": "a calculated one from the Open Quantum Materials Database"}, "values": {"mean_charges_e": {"La": 1.56, "Cu": -0.44, "Ge": -1.14, "Si": -1.1}, "charges_of_unlike_sites_e": {"Cu1": -0.47, "Cu2": -0.4}, "mean_basin_volumes_Å3": {"La": 22.4, "Cu": 17.8, "Ge": 25.4, "Si": 25.0}}, "ground_state": {"method": "r²SCAN", "program": "our DFT code", "energy_above_hull_meV_per_atom": 2, "magnetic_order": "none"}, "run_times": {"this_property": ["Our DFT code, r²SCAN single point with Bader charges (6 atoms, 864 k-points): 23 s on 4 vCPUs (AMD EPYC)."]}}